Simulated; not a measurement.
{"formula": "Ca3Al2Si3O12", "space_group": "Ia-3d", "property": "the elastic constants, and the bulk, shear and Young's moduli, in HSE06+D3", "method": {"name": "small strains in HSE06, starting from the crystal as relaxed in HSE06+D3", "program": "dft", "run_in": "HSE06+D3", "as_run": ["The DFT code strained the relaxed crystal in HSE06+D3. Its stresses are corrected for a coarse k-mesh by runs of r²SCAN+rVV10."], "in_general": "The crystal is relaxed in HSE06, with D3 dispersion if its ground state is in HSE06+D3 or has layers, chains or molecules, and strained slightly along each independent direction, in its magnetic order. Each cell's atoms are relaxed on a coarse k-mesh, and r²SCAN's change of stress on a fine one corrects for that, except in magnetic, correlated or nearly gapless insulators. The moduli are Hill's means at 0 K. The DFT code relaxes the crystal and each strained cell's atoms, and gives the stresses. Our own scripts combine them and fit the constants."}, "notes": ["The DFT code strained the relaxed crystal in HSE06+D3. Its stresses are corrected for a coarse k-mesh by runs of r²SCAN+rVV10."], "values": {"bulk_modulus_in_HSE06+D3_in_GPa": 177, "shear_modulus_in_HSE06+D3_in_GPa": 113, "Young's_modulus_in_HSE06+D3_in_GPa": 279}, "structure": {"cell": {"a": 11.753}, "sites": [["Ca", "24c", 0.125, 0, 0.25], ["Al", "16a", 0, 0, 0], ["Si", "24d", 0.375, 0, 0.25], ["O", "96h", 0.0381, 0.0456, 0.6511]], "relaxed_in": "HSE06+D3", "starting_structure": "a measured one from the Crystallography Open Database"}, "notes_on_the_results": {"notes": ["Elastic constants in GPa (atoms relaxed under strains of about 1%): C₁₁ = 338, C₁₂ = 96.0, C₄₄ = 107.", "A polycrystal, by Hill's mean: bulk modulus 177 GPa, shear modulus 113 GPa, Young's modulus 279 GPa, Poisson's ratio 0.24.", "Held at the hybrid's lattice and not its own, and with its atoms relaxed, r²SCAN+rVV10 gives a bulk modulus of 187 GPa and a shear modulus of 114 GPa."]}, "run_times": {"this_calculation": ["r²SCAN+rVV10 relaxation in a fixed cell for the elastic constants, 3 runs (80 atoms, 3×3×3 k-mesh): from 19 s (4 steps) to 2.2 min (5 steps) on 16 vCPUs, summing to 3.1 min.", "HSE06+D3 relaxation in a fixed cell for the elastic constants, 2 runs (80 atoms, 2 k-points, 3 steps): 18 to 56 s each on 16 vCPUs.", "r²SCAN+rVV10 single point for the elastic constants, 2 runs (80 atoms, 2 k-points): 19 to 21 s each on 4 vCPUs (Intel Xeon).", "r²SCAN+rVV10 single point for the elastic constants, 2 runs (80 atoms, 3×3×3 k-mesh): 15 to 46 s each on 16 vCPUs.", "Together these used 88 vCPU-minutes."]}}